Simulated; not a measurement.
{"material": "amorphous Sn₅₇In₃₂Ga₁₁ oxide", "family": "amorphous oxide semiconductors", "design": {"base": "Sn", "second": "Ga", "second_percent": 11, "third": "In", "third_percent": 32, "fourth": null, "fourth_percent": 0}, "nominal_atomic_percent": {"Ga": 3.95, "In": 11.49, "O": 64.09, "Sn": 20.47}, "method": "The learned potential PET-MAD-S 1.6 cooled 6 melts of about 103 atoms (starting temperature 3400 to 3900 K) at 75 to 230 K/ps, with its pressure corrected to DFT's, to 45% of their starting temperature, and then to 300 K in a few ps. r²SCAN+rVV10 then relaxed each glass's atoms and volume at 0 K. Springs kept the hot anions from pairing. So fast a quench leaves more disorder than a real glass has, and the composition may really crystallise or unmix. VASP then calculated the cells in r²SCAN+rVV10 at one k-point, without spin. A cell counts as relaxed if no force is over 0.15 eV/Å. A learned potential proposes how the ions follow a strain or a field, and directions in which it slides are pinned. That can leave one cell's modulus a fifth too high. The moduli are Voigt's averages, an upper bound. Neighbours are counted within 1.32 times the cation's usual distance to its three nearest anions, and their means are over the cations. The mean bond length averages each kind of bond's median. The formation energy is from the elements' crystals and molecules, whose runs had their own cutoff and k-meshes, with no correction. The electrons' responses are plain r²SCAN's. ε∞ is from our DFT code, by perturbation theory on a 3×3×3 mesh, with the cells as VASP had relaxed them. The ions' part of κ is VASP's, with Born charges from a finite field at one k-point. The spectrum is VASP's, of independent electrons on a 3×3×3 mesh, with the empty bands raised by HSE06's shift. Tauc's line is fitted where α is 30,000 to 200,000 per cm, and no gap is given where it ends well below the cells' lowest transitions. The index is at 633 nm, from our DFT code's ε∞, with that spectrum's dispersion.", "check_against_measurements": {"summary": "Against measurements on dense films and bulk glasses of oxides and oxynitrides, this method's mean error, and its root-mean-square error in a change, were: density 1% low and 5% (45 cases); Young's modulus 18% low and 21% (29 cases); index 1% high and 3% (34 cases); dielectric constant κ 3% low and 37% (76 cases); Tauc gap 13% low and 23% (31 cases, and 1 with no value). Over amorphous materials of all sorts, they were 1% high and 2% for 50 bond lengths, and 1% high and 13% for 53 coordination numbers. No formation energy or thermal conductivity was compared. Those cases had ε∞ from VASP's finite field at one k-point, so the index and κ with our DFT code's ε∞ haven't been compared with measurements.", "properties": {"density": {"bar": "met", "least_change_taken_as_resolved": "12%"}, "Young's modulus": {"bar": "missed, with an error in a change of 21% (23% among films), against a bar of 11% and 64% for predicting no change", "least_change_taken_as_resolved": "26%"}, "refractive index": {"bar": "missed, with an error in a change of 4.1% among films, against a bar of 3.5% and 19% for predicting no change", "least_change_taken_as_resolved": "7%"}, "dielectric constant κ": {"bar": "missed, with an error in a change of 37% (45% among films), against a bar of 15% and 90% for predicting no change", "least_change_taken_as_resolved": "57%"}, "mean bond length": {"bar": "missed, with an error in a change of 2.7% among films, against a bar of 2% and 22% for predicting no change", "least_change_taken_as_resolved": "4%"}, "mean coordination number": {"bar": "missed, with an error in a change of 13% (15% among films), against a bar of 10% and 69% for predicting no change", "least_change_taken_as_resolved": "17%"}}}, "density_g_per_cm3": {"mean": 6.553, "standard_error": 0.03, "cells": 6}, "youngs_modulus_gpa": {"mean": 120.138, "standard_error": 3.377, "cells": 6}, "refractive_index": {"mean": 2.138, "standard_error": 0.011, "cells": 4}, "static_dielectric_constant": {"mean": 15.124, "standard_error": 0.526, "cells": 4}, "mean_coordination": {"mean": 5.617, "standard_error": 0.029, "cells": 6}, "mean_bond_length_angstrom": {"mean": 2.078, "standard_error": 0.003, "cells": 6}, "formation_energy_ev_per_atom": {"mean": -1.779, "standard_error": 0.001, "cells": 6}, "reuss_lower_bound_on_youngs_modulus_gpa": 111.72, "neighbours": {"Ga": {"O": {"number": 4.44, "median_distance_angstrom": 1.879}}, "In": {"O": {"number": 5.718, "median_distance_angstrom": 2.159}}, "O": {"Ga": {"number": 0.28, "median_distance_angstrom": 1.879}, "In": {"number": 1.025, "median_distance_angstrom": 2.159}, "Sn": {"number": 1.843, "median_distance_angstrom": 2.063}}, "Sn": {"O": {"number": 5.794, "median_distance_angstrom": 2.063}}}, "notes_on_the_results": {"remarks": ["1 of the 6 melts showed Bragg peaks at first, and ended amorphous only when cooled again, faster.", "HSE06's highest filled and lowest empty levels at Γ, which may be a defect's, lie 1.87, 2.34, 2.24, 2.24 eV apart in the cells. It puts the six levels on each side of the gap 1.12 eV further apart, on average, than r²SCAN does.", "No Tauc gap is given, since the fitted line ends below the cells' lowest transitions.", "The cells' own indices are 2.143, 2.145, 2.157, 2.106, and those cells' mean density is 6.534 g/cm³."]}, "run_times": ["r²SCAN response to a field in our DFT code, 4 runs (103 atoms): 31 to 38 s each on one H100."]}